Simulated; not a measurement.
{"formula": "W3NiB3", "space_group": "Cmcm", "property": "optical response and colour of a metal", "method": {"name": "r²SCAN", "program": "dft", "known_error": "In our tests on 21 metals, its reflectance near 633 nm missed the measured one by 4 percentage points in the median, but by 19 to 28 in copper, TiN and AuAl₂, and in an earlier test by 38 in VN."}, "notes": ["The spectrum is that of independent particles, without local fields or spin–orbit coupling. The free electrons' damping isn't calculated, but taken as 0.1 eV. The transitions between bands are smeared by 0.1 eV, and their lifetimes, which would smooth peaks and dips, are left out.", "A reflectance is a flat surface's at normal incidence, and the colour is that of its mirror reflection in daylight. They and ε are means over polarisations. The film is free-standing and has that mean ε, and the sunlight is AM1.5G. The sphere is far smaller than the wavelength, and a value for a range is a mean over photon energy.", "The lowest plasmon is taken as the first energy at which ε₁ rises through zero with an ε₂ under 2, or under 5 if that zero is sharp."], "structure": {"cell": {"a": 3.19, "b": 8.399, "c": 10.73}, "sites": [["W", "4c", 0, 0.0019, 0.25], ["W", "8f", 0, 0.2881, 0.1082], ["Ni", "4a", 0, 0, 0], ["B", "4c", 0, 0.7086, 0.25], ["B", "8f", 0, 0.4122, 0.6037]], "relaxed_in": "r²SCAN", "starting_structure": "a calculated one from the Materials Project"}, "values": {"unscreened_plasma_energy_of_free_electrons_eV": 4.22, "least_unscreened_plasma_energy_over_polarisations_eV": 3.9, "polarisation_of_plasmon_and_onset": "along b", "lowest_plasmon_eV": null, "interband_onset_eV": null, "reflectance_percent": {"450 nm": 53, "550 nm": 55, "633 nm": 56, "650 nm": 56}, "permittivity_at_633_nm": {"ε1": 4.1, "ε2": 26}, "interband_ε2": {"0.5 eV": 57, "0.75 eV": 55, "1 eV": 47, "1.25 eV": 34, "1.5 eV": 29, "2 eV": 26, "3 eV": 16, "5 eV": 13}, "colour_CIELAB": {"L*": 79, "a*": 0, "b*": 2, "C*": 2}, "sunlight_absorbed_by_an_opaque_piece_percent": 41, "daylight_through_a_10_nm_film_percent": 18, "width_of_hyperbolic_range_eV": 0.0, "absorption_of_a_small_sphere_in_water_um2_per_um3": {"400 to 700 nm": 12, "700 to 1350 nm": 4.3}, "mean_interband_ε2_from_800_to_2500_nm": 44}, "ground_state": {"method": "r²SCAN", "program": "dft", "energy_above_hull_meV_per_atom": 0, "magnetic_order": "none"}, "notes_on_the_results": {"notes": ["The free electrons' plasma energy is 4.22 eV (3.9 along a, 4.4 along b and 4.3 along c). The plasmon is given for light polarised along b, where the crystal conducts best. That polarisation's ε₁ first rises through zero at 1.60 eV, but with an ε₂ of 27 that is too damped to count as a plasmon. That polarisation has no plasmon up to 24 eV.", "For light polarised along b, the ε₂ of the transitions between bands is already over 1 at 0.3 eV, the lowest energy that is looked at, so no onset is given.", "At 633 nm, by axis, ε is 8.3 + 23i along a, −0.75 + 25i along b and 4.7 + 31i along c. Depending on the polarisation, it reflects 51% along a, 58% along b and 58% along c, a contrast of 7 points.", "The absorption of a small sphere of it in water has no strong, clear peak between 0.5 and 5 eV, but rises to 34 μm² per μm³ by 5 eV. The sphere's plasmon needs ε₁ near −3.5 and a small ε₂.", "From 2.25 eV to 3.30 eV, ε₁ is negative for one polarisation and positive for another, and that is the widest of several such stretches. But to count as hyperbolic it has to be larger in size than ε₂ in both, and no such range is 0.05 eV wide. Within that stretch it comes nearest at 2.75 eV, where ε is 5.4 + 21i along a, 0.95 + 17i along b and −5.1 + 20i along c."]}, "run_times": {"this_property": ["r²SCAN single point with independent-particle optics (14 atoms, 480 k-points, 89 empty bands): 14 min on 4 vCPUs (AMD EPYC)."]}}